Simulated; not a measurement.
{"material": "amorphous Sc₀.₆Tm₀.₄O₁.₀₉N₀.₂₇ on GaN", "family": "amorphous insulators on GaN and silicon carbide", "design": {"channel": "GaN", "host": "Sc", "guest": "Tm", "share": 0.4, "nitrogen": 0.2}, "what": "one periodic stack of amorphous Sc₀.₆Tm₀.₄O₁.₀₉N₀.₂₇ and GaN(0001), with two interfaces", "formula": "Ga120Sc28Tm19H18N135O57", "method": "Quenched from the melt with the learned potential PET-MAD, and partly relaxed in r²SCAN (our DFT code) with the channel's inner planes held. The barriers use this stack's line-up, HSE06 edges for the channel, and dielectric-dependent PBE0 edges for the vibrating glass. The channel is two mirrored halves, whose backs are capped with hydrogen and face each other across a gap.", "check_against_measurements": {"summary": "Barriers for holes were compared with 18 photoemission values from three groups, mostly of simple oxides on GaN. A change of insulator within one group's values was 0.63 eV off, against 1.03 eV for predicting no change, but among the metal oxides alone it was hardly better than predicting no change. Barriers for electrons failed the same check (1.6 eV off, no better than no change), and oxynitrides, the interface's own dipole and the other properties are unchecked.", "properties": {"barrier for holes": {"bar": "missed, with an error in a change of 0.63 eV, where 0.5 was allowed and predicting no change gives 1.03", "least_change_taken_as_resolved": "0.65 eV"}}, "failed": {"barrier for electrons": "an error in a change of 1.63 eV, against a bar of 0.50 and 1.60 for predicting no change"}}, "known_limit": "Against 12 measured cases on GaN and SiC, ten of this method's conduction edges were within about 0.8 eV, as often high as low. MgO's was about 3 eV too low, and that of an oxide of Al and Ti 1.5 eV too high. So a change in the barrier for electrons between insulators was no better than predicting none. Where our DFT code holds a lanthanide's 4f shell in the core, it uses pslibrary's PAW files with an added f projector. That projector was set by agreement with VASP, so a repeat in VASP isn't wholly independent.", "caveats": ["The learned potential treated Tm as Lu. DFT has Tm with its 4f shell in the core, so the edges leave out any 4f levels.", "By our own rule, a cell is partly crystallised if its cations' strongest Bragg peak is over half a perfect crystal's. Glassy ones have 0.15 to 0.4 of it, and some lie between.", "The hybrid's gaps of these glasses can miss those of real films by about 2 eV either way. Silica's is 9.9 eV against a measured 8.9 (Afanas'ev and Stesmans, 2000), and MgO's barriers on GaN are 2.3 eV for holes and 0.1 for electrons, against a measured 1.2 and 2.8 (Supardan and colleagues, 2019)."], "quench_ps": 13.8, "partly_crystallised": false, "strongest_bragg_peak_of_the_cations": 0.309, "barriers_ev": {"electrons": 1.099, "holes": 0.117}, "r2scan_gap_at_one_k_point_ev": 1.742, "largest_force_left_ev_angstrom": 0.114, "structure_from_learned_potential": {"lattice_angstrom": [[9.567, 5.524, 0.0], [-9.567, 5.524, 0.0], [0.0, 0.0, 44.817]], "sites_fractional": [["Ga", 0.0012, 0.5018, 0.6257], ["Ga", 0.1637, 0.8325, 0.6274], ["Ga", 0.001, 0.0166, 0.6271], ["Ga", 0.173, 0.3399, 0.6274], ["Ga", 0.3361, 0.6712, 0.6272], ["Ga", 0.3326, 0.1727, 0.6263], ["Ga", 0.5027, 0.5047, 0.6265], ["Ga", 0.6683, 0.8373, 0.6248], ["Ga", 0.4963, 0.0047, 0.6256], ["Ga", 0.663, 0.335, 0.6273], ["Ga", 0.8359, 0.6755, 0.6269], ["Ga", 0.8282, 0.1712, 0.6224], ["N", 0.1677, 0.6684, 0.6122], ["N", 0.3284, 0.0028, 0.6127], ["N", 0.1706, 0.175, 0.6113], ["N", 0.3364, 0.5058, 0.6123], ["N", 0.5004, 0.8382, 0.6123], ["N", 0.499, 0.3366, 0.612], ["N", 0.6688, 0.671, 0.6118], ["N", 0.8302, 0.0041, 0.6104], ["N", 0.66, 0.171, 0.6104], ["N", 0.8335, 0.5042, 0.6134], ["N", 0.0019, 0.8434, 0.6132], ["N", 0.0032, 0.3364, 0.612], ["Ga", 0.1671, 0.6671, 0.5684], ["Ga", 0.3323, 0.0004, 0.5685], ["Ga", 0.1672, 0.1678, 0.5681], ["Ga", 0.3336, 0.5005, 0.5685], ["Ga", 0.4999, 0.8338, 0.5682], ["Ga", 0.4998, 0.3335, 0.5683], ["Ga", 0.667, 0.6669, 0.5681], ["Ga", 0.8332, 1.0, 0.5674], ["Ga", 0.6651, 0.1672, 0.5674], ["Ga", 0.8331, 0.5004, 0.5688], ["Ga", 0.0006, 0.835, 0.569], ["Ga", 0.0016, 0.3342, 0.568], ["N", 0.0, 0.5, 0.5538], ["N", 0.1667, 0.8333, 0.5538], ["N", 0.0, 0.0, 0.5538], ["N", 0.1667, 0.3333, 0.5538], ["N", 0.3333, 0.6667, 0.5538], ["N", 0.3333, 0.1667, 0.5538], ["N", 0.5, 0.5, 0.5538], ["N", 0.6667, 0.8333, 0.5538], ["N", 0.5, 0.0, 0.5538], ["N", 0.6667, 0.3333, 0.5538], ["N", 0.8333, 0.6667, 0.5538], ["N", 0.8333, 0.1667, 0.5538], ["Ga", 0.0, 0.5, 0.5101], ["Ga", 0.1667, 0.8333, 0.5101], ["Ga", 0.0, 0.0, 0.5101], ["Ga", 0.1667, 0.3333, 0.5101], ["Ga", 0.3333, 0.6667, 0.5101], ["Ga", 0.3333, 0.1667, 0.5101], ["Ga", 0.5, 0.5, 0.5101], ["Ga", 0.6667, 0.8333, 0.5101], ["Ga", 0.5, 0.0, 0.5101], ["Ga", 0.6667, 0.3333, 0.5101], ["Ga", 0.8333, 0.6667, 0.5101], ["Ga", 0.8333, 0.1667, 0.5101], ["N", 0.1667, 0.6667, 0.4959], ["N", 0.3333, 1.0, 0.4959], ["N", 0.1667, 0.1667, 0.4959], ["N", 0.3333, 0.5, 0.4959], ["N", 0.5, 0.8333, 0.4959], ["N", 0.5, 0.3333, 0.4959], ["N", 0.6667, 0.6667, 0.4959], ["N", 0.8333, 1.0, 0.4959], ["N", 0.6667, 0.1667, 0.4959], ["N", 0.8333, 0.5, 0.4959], ["N", 0.0, 0.8333, 0.4959], ["N", 1.0, 0.3333, 0.4959], ["Ga", 0.1667, 0.6667, 0.4522], ["Ga", 0.3333, 1.0, 0.4522], ["Ga", 0.1667, 0.1667, 0.4522], ["Ga", 0.3333, 0.5, 0.4522], ["Ga", 0.5, 0.8333, 0.4522], ["Ga", 0.5, 0.3333, 0.4522], ["Ga", 0.6667, 0.6667, 0.4522], ["Ga", 0.8333, 1.0, 0.4522], ["Ga", 0.6667, 0.1667, 0.4522], ["Ga", 0.8333, 0.5, 0.4522], ["Ga", 0.0, 0.8333, 0.4522], ["Ga", 1.0, 0.3333, 0.4522], ["N", 0.0, 0.5, 0.4379], ["N", 0.1667, 0.8333, 0.4379], ["N", 0.0, 0.0, 0.4379], ["N", 0.1667, 0.3333, 0.4379], ["N", 0.3333, 0.6667, 0.4379], ["N", 0.3333, 0.1667, 0.4379], ["N", 0.5, 0.5, 0.4379], ["N", 0.6667, 0.8333, 0.4379], ["N", 0.5, 0.0, 0.4379], ["N", 0.6667, 0.3333, 0.4379], ["N", 0.8333, 0.6667, 0.4379], ["N", 0.8333, 0.1667, 0.4379], ["Ga", 0.0, 0.5, 0.3942], ["Ga", 0.1667, 0.8333, 0.3942], ["Ga", 0.0, 0.0, 0.3942], ["Ga", 0.1667, 0.3333, 0.3942], ["Ga", 0.3333, 0.6667, 0.3942], ["Ga", 0.3333, 0.1667, 0.3942], ["Ga", 0.5, 0.5, 0.3942], ["Ga", 0.6667, 0.8333, 0.3942], ["Ga", 0.5, 0.0, 0.3942], ["Ga", 0.6667, 0.3333, 0.3942], ["Ga", 0.8333, 0.6667, 0.3942], ["Ga", 0.8333, 0.1667, 0.3942], ["N", 0.1667, 0.6667, 0.38], ["N", 0.3333, 1.0, 0.38], ["N", 0.1667, 0.1667, 0.38], ["N", 0.3333, 0.5, 0.38], ["N", 0.5, 0.8333, 0.38], ["N", 0.5, 0.3333, 0.38], ["N", 0.6667, 0.6667, 0.38], ["N", 0.8333, 1.0, 0.38], ["N", 0.6667, 0.1667, 0.38], ["N", 0.8333, 0.5, 0.38], ["N", 0.0, 0.8333, 0.38], ["N", 1.0, 0.3333, 0.38], ["H", 0.3333, 1.0, 0.3572], ["H", 0.1667, 0.1667, 0.3572], ["H", 0.3333, 0.5, 0.3572], ["H", 0.5, 0.8333, 0.3572], ["H", 0.6667, 0.6667, 0.3572], ["H", 0.6667, 0.1667, 0.3572], ["H", 0.8333, 0.5, 0.3572], ["H", 0.0, 0.8333, 0.3572], ["H", 1.0, 0.3333, 0.3572], ["Ga", 0.9982, 0.4986, 0.0015], ["Ga", 0.165, 0.8324, 0.0002], ["Ga", 0.9973, 0.9968, 0.0003], ["Ga", 0.1658, 0.334, 0.0011], ["Ga", 0.334, 0.667, 0.0008], ["Ga", 0.3336, 0.1661, 0.001], ["Ga", 0.4986, 0.4992, 0.0004], ["Ga", 0.6652, 0.8327, 0.0001], ["Ga", 0.4991, 0.9981, 0.9992], ["Ga", 0.6649, 0.3316, 0.001], ["Ga", 0.8325, 0.667, 0.9999], ["Ga", 0.8318, 0.1652, 0.0011], ["N", 0.1658, 0.6662, 0.0141], ["N", 0.3313, 0.9983, 0.0143], ["N", 0.1647, 0.1652, 0.0138], ["N", 0.3321, 0.4997, 0.0148], ["N", 0.4991, 0.8324, 0.0148], ["N", 0.4992, 0.3327, 0.0147], ["N", 0.6659, 0.6659, 0.0139], ["N", 0.8329, 0.9991, 0.0145], ["N", 0.6656, 0.1659, 0.0147], ["N", 0.8317, 0.4995, 0.0144], ["N", 0.9992, 0.8324, 0.0144], ["N", 0.9986, 0.3325, 0.0148], ["Ga", 0.1669, 0.667, 0.058], ["Ga", 0.3334, 0.9996, 0.0579], ["Ga", 0.1664, 0.1663, 0.0579], ["Ga", 0.3335, 0.5002, 0.0582], ["Ga", 0.5002, 0.8335, 0.058], ["Ga", 0.5001, 0.3334, 0.0582], ["Ga", 0.6667, 0.6667, 0.0577], ["Ga", 0.8332, 0.9997, 0.0581], ["Ga", 0.6663, 0.1663, 0.0581], ["Ga", 0.833, 0.5001, 0.0581], ["Ga", 0.0001, 0.8332, 0.058], ["Ga", 0.9998, 0.3331, 0.0584], ["N", 0.0, 0.5, 0.0722], ["N", 0.1667, 0.8333, 0.0722], ["N", 0.0, 0.0, 0.0722], ["N", 0.1667, 0.3333, 0.0722], ["N", 0.3333, 0.6667, 0.0722], ["N", 0.3333, 0.1667, 0.0722], ["N", 0.5, 0.5, 0.0722], ["N", 0.6667, 0.8333, 0.0722], ["N", 0.5, 0.0, 0.0722], ["N", 0.6667, 0.3333, 0.0722], ["N", 0.8333, 0.6667, 0.0722], ["N", 0.8333, 0.1667, 0.0722], ["Ga", 0.0, 0.5, 0.1159], ["Ga", 0.1667, 0.8333, 0.1159], ["Ga", 0.0, 0.0, 0.1159], ["Ga", 0.1667, 0.3333, 0.1159], ["Ga", 0.3333, 0.6667, 0.1159], ["Ga", 0.3333, 0.1667, 0.1159], ["Ga", 0.5, 0.5, 0.1159], ["Ga", 0.6667, 0.8333, 0.1159], ["Ga", 0.5, 0.0, 0.1159], ["Ga", 0.6667, 0.3333, 0.1159], ["Ga", 0.8333, 0.6667, 0.1159], ["Ga", 0.8333, 0.1667, 0.1159], ["N", 0.1667, 0.6667, 0.1302], ["N", 0.3333, 1.0, 0.1302], ["N", 0.1667, 0.1667, 0.1302], ["N", 0.3333, 0.5, 0.1302], ["N", 0.5, 0.8333, 0.1302], ["N", 0.5, 0.3333, 0.1302], ["N", 0.6667, 0.6667, 0.1302], ["N", 0.8333, 1.0, 0.1302], ["N", 0.6667, 0.1667, 0.1302], ["N", 0.8333, 0.5, 0.1302], ["N", 0.0, 0.8333, 0.1302], ["N", 1.0, 0.3333, 0.1302], ["Ga", 0.1667, 0.6667, 0.1738], ["Ga", 0.3333, 1.0, 0.1738], ["Ga", 0.1667, 0.1667, 0.1738], ["Ga", 0.3333, 0.5, 0.1738], ["Ga", 0.5, 0.8333, 0.1738], ["Ga", 0.5, 0.3333, 0.1738], ["Ga", 0.6667, 0.6667, 0.1738], ["Ga", 0.8333, 1.0, 0.1738], ["Ga", 0.6667, 0.1667, 0.1738], ["Ga", 0.8333, 0.5, 0.1738], ["Ga", 0.0, 0.8333, 0.1738], ["Ga", 1.0, 0.3333, 0.1738], ["N", 0.0, 0.5, 0.1881], ["N", 0.1667, 0.8333, 0.1881], ["N", 0.0, 0.0, 0.1881], ["N", 0.1667, 0.3333, 0.1881], ["N", 0.3333, 0.6667, 0.1881], ["N", 0.3333, 0.1667, 0.1881], ["N", 0.5, 0.5, 0.1881], ["N", 0.6667, 0.8333, 0.1881], ["N", 0.5, 0.0, 0.1881], ["N", 0.6667, 0.3333, 0.1881], ["N", 0.8333, 0.6667, 0.1881], ["N", 0.8333, 0.1667, 0.1881], ["Ga", 0.0, 0.5, 0.2318], ["Ga", 0.1667, 0.8333, 0.2318], ["Ga", 0.0, 0.0, 0.2318], ["Ga", 0.1667, 0.3333, 0.2318], ["Ga", 0.3333, 0.6667, 0.2318], ["Ga", 0.3333, 0.1667, 0.2318], ["Ga", 0.5, 0.5, 0.2318], ["Ga", 0.6667, 0.8333, 0.2318], ["Ga", 0.5, 0.0, 0.2318], ["Ga", 0.6667, 0.3333, 0.2318], ["Ga", 0.8333, 0.6667, 0.2318], ["Ga", 0.8333, 0.1667, 0.2318], ["N", 0.1667, 0.6667, 0.2461], ["N", 0.3333, 1.0, 0.2461], ["N", 0.1667, 0.1667, 0.2461], ["N", 0.3333, 0.5, 0.2461], ["N", 0.5, 0.8333, 0.2461], ["N", 0.5, 0.3333, 0.2461], ["N", 0.6667, 0.6667, 0.2461], ["N", 0.8333, 1.0, 0.2461], ["N", 0.6667, 0.1667, 0.2461], ["N", 0.8333, 0.5, 0.2461], ["N", 0.0, 0.8333, 0.2461], ["N", 1.0, 0.3333, 0.2461], ["H", 0.3333, 1.0, 0.2688], ["H", 0.1667, 0.1667, 0.2688], ["H", 0.3333, 0.5, 0.2688], ["H", 0.5, 0.8333, 0.2688], ["H", 0.6667, 0.6667, 0.2688], ["H", 0.6667, 0.1667, 0.2688], ["H", 0.8333, 0.5, 0.2688], ["H", 0.0, 0.8333, 0.2688], ["H", 1.0, 0.3333, 0.2688], ["O", 0.6794, 0.4397, 0.7269], ["N", 0.8475, 0.0866, 0.7192], ["Tm", 0.9311, 0.9123, 0.7954], ["Sc", 0.3039, 0.453, 0.7518], ["O", 0.6949, 0.1826, 0.8432], ["Sc", 0.3771, 0.8366, 0.8651], ["O", 0.8499, 0.6687, 0.9587], ["O", 0.999, 0.6478, 0.9105], ["Sc", 0.6621, 0.1566, 0.9356], ["O", 0.8617, 0.7152, 0.7748], ["O", 0.5006, 0.1804, 0.9073], ["N", 0.6819, 0.0149, 0.9082], ["Sc", 0.9912, 0.972, 0.8697], ["O", 0.9881, 0.1676, 0.9073], ["Sc", 0.2737, 0.1281, 0.7567], ["O", 0.4677, 0.4984, 0.7242], ["Sc", 0.0441, 0.2184, 0.8202], ["O", 0.4923, 0.6678, 0.9078], ["Sc", 0.3437, 0.5076, 0.9324], ["O", 0.1819, 0.6776, 0.8533], ["Sc", 0.7205, 0.94, 0.7491], ["O", 0.1252, 0.3969, 0.7852], ["N", 0.017, 0.3562, 0.8469], ["O", 0.5465, 0.876, 0.724], ["O", 0.1759, 0.814, 0.6684], ["N", 0.5023, 0.9986, 0.9579], ["O", 0.3358, 0.8239, 0.9097], ["Sc", 0.0643, 0.8208, 0.7434], ["O", 0.6758, 0.8417, 0.6676], ["O", 0.6692, 0.8451, 0.9592], ["N", 0.1552, 0.9998, 0.9037], ["N", 0.8992, 0.0967, 0.7884], ["Tm", 0.179, 0.648, 0.6952], ["Tm", 0.1526, 0.8263, 0.8207], ["Tm", 0.3991, 0.8375, 0.7585], ["Sc", 0.1846, 0.5453, 0.8195], ["Sc", 0.002, 0.3353, 0.9345], ["O", 0.4321, 0.2185, 0.7873], ["O", 0.3332, 0.6638, 0.9588], ["O", 0.0371, 0.3916, 0.7211], ["Sc", 0.1624, 0.1726, 0.6925], ["O", 0.8371, 0.1682, 0.9592], ["Tm", 0.3335, 0.9961, 0.9327], ["O", 0.2796, 0.6179, 0.7374], ["O", 0.8711, 0.0442, 0.8477], ["O", 0.0952, 0.9689, 0.7142], ["Sc", 0.207, 0.3723, 0.8741], ["Sc", 0.0203, 0.5203, 0.8765], ["O", 0.4795, 0.4819, 0.9597], ["Sc", 0.1714, 0.6604, 0.9338], ["Tm", 0.8353, 0.515, 0.6898], ["Sc", 0.4867, 0.1109, 0.8186], ["O", 0.9996, 0.4902, 0.6682], ["N", 0.9722, 0.8353, 0.8371], ["Sc", 0.8238, 0.1517, 0.8769], ["Sc", 0.8225, 0.988, 0.9334], ["O", 0.3334, 0.7146, 0.7988], ["N", 0.6281, 0.5871, 0.8412], ["Sc", 0.8305, 0.5055, 0.9365], ["Tm", 0.6579, 0.5919, 0.7533], ["O", 0.8483, 0.8429, 0.9032], ["Sc", 0.699, 0.0029, 0.8143], ["Tm", 0.5096, 0.6779, 0.8189], ["O", 0.8318, 0.3314, 0.9059], ["Tm", 0.5081, 0.6685, 0.6945], ["Tm", 0.1628, 0.1653, 0.9332], ["Sc", 0.9864, 0.2232, 0.7505], ["N", 0.3327, 0.9787, 0.8469], ["O", 0.0189, 0.5852, 0.8027], ["O", 0.6518, 0.353, 0.6687], ["Tm", 0.6616, 0.3332, 0.875], ["N", 0.1422, 0.9453, 0.7809], ["O", 0.4351, 0.1716, 0.726], ["O", 0.349, 0.6728, 0.6689], ["N", 0.1566, 0.4905, 0.9074], ["Tm", 0.0367, 0.5146, 0.757], ["O", 0.9939, 0.6276, 0.7244], ["Sc", 0.5053, 0.402, 0.8147], ["O", 0.8452, 0.4847, 0.8524], ["O", 0.1597, 0.8267, 0.9579], ["Tm", 0.3231, 0.9968, 0.6919], ["O", 0.6668, 0.3368, 0.9588], ["O", 0.3304, 0.1816, 0.6701], ["O", 0.1763, 0.3467, 0.6695], ["O", 0.6817, 0.8302, 0.791], ["O", 0.3203, 0.4982, 0.8406], ["O", 0.9922, 0.9857, 0.9581], ["O", 0.8009, 0.1967, 0.6623], ["O", 0.7227, 0.7721, 0.7271], ["Tm", 0.6689, 0.0157, 0.6861], ["Tm", 0.8515, 0.3581, 0.8143], ["Sc", 0.9799, 0.2849, 0.6832], ["Sc", 0.311, 0.1377, 0.8722], ["N", 0.9917, 0.066, 0.667], ["O", 0.687, 0.4179, 0.7973], ["O", 0.4912, 0.011, 0.6673], ["O", 0.5489, 0.8596, 0.8441], ["O", 0.4696, 0.5168, 0.7833], ["Sc", 0.9971, 0.8258, 0.9302], ["Sc", 0.4941, 0.3414, 0.9337], ["Sc", 0.5057, 0.3587, 0.695], ["O", 0.5128, 0.5107, 0.6676], ["O", 0.8461, 0.3298, 0.7667], ["O", 0.2574, 0.8524, 0.7298], ["O", 0.1608, 0.3369, 0.9593], ["N", 0.3305, 0.3344, 0.9057], ["N", 0.5725, 0.0441, 0.7839], ["Sc", 0.513, 0.8381, 0.9328], ["O", 0.8475, 0.6905, 0.669], ["N", 0.1885, 0.2428, 0.741], ["Tm", 0.6561, 0.6563, 0.8879], ["O", 0.6696, 0.4842, 0.9077], ["Tm", 0.6205, 0.2573, 0.7583], ["Tm", 0.8227, 0.6205, 0.8216], ["Tm", 0.8795, 0.8789, 0.6911], ["O", 0.3346, 0.1693, 0.959], ["O", 0.4849, 0.2669, 0.8472], ["O", 0.1615, 0.1753, 0.8513], ["O", 0.9964, 0.4946, 0.9593]]}, "structure_after_r2scan": {"lattice_angstrom": [[9.567, 5.524, 0.0], [-9.567, 5.524, 0.0], [0.0, 0.0, 44.817]], "sites_fractional": [["Ga", 0.0023, 0.499, 0.6257], ["Ga", 0.1639, 0.8289, 0.6272], ["Ga", 0.0016, 0.0127, 0.6266], ["Ga", 0.1728, 0.337, 0.627], ["Ga", 0.3369, 0.6691, 0.6267], ["Ga", 0.3327, 0.1702, 0.6262], ["Ga", 0.5023, 0.5025, 0.6269], ["Ga", 0.6681, 0.8348, 0.6252], ["Ga", 0.4967, 0.0025, 0.6252], ["Ga", 0.663, 0.3329, 0.6268], ["Ga", 0.8358, 0.6732, 0.6263], ["Ga", 0.8301, 0.1697, 0.6223], ["N", 0.168, 0.6656, 0.6118], ["N", 0.3287, 0.0005, 0.6125], ["N", 0.1712, 0.1728, 0.6111], ["N", 0.3365, 0.5032, 0.612], ["N", 0.5012, 0.8367, 0.6119], ["N", 0.4989, 0.3348, 0.6119], ["N", 0.6682, 0.6687, 0.6117], ["N", 0.8301, 0.0018, 0.6104], ["N", 0.6613, 0.1691, 0.6103], ["N", 0.8344, 0.5023, 0.6132], ["N", 0.0024, 0.8401, 0.6127], ["N", 0.004, 0.3346, 0.6114], ["Ga", 0.1672, 0.6667, 0.5684], ["Ga", 0.3322, 0.0001, 0.5686], ["Ga", 0.1674, 0.1677, 0.5681], ["Ga", 0.3337, 0.5002, 0.5686], ["Ga", 0.5002, 0.8336, 0.5683], ["Ga", 0.4996, 0.3334, 0.5685], ["Ga", 0.6668, 0.6667, 0.5682], ["Ga", 0.833, 0.9996, 0.5676], ["Ga", 0.6652, 0.1671, 0.5675], ["Ga", 0.8334, 0.5002, 0.5688], ["Ga", 0.0007, 0.8347, 0.5689], ["Ga", 0.0017, 0.3341, 0.568], ["N", 0.0, 0.5, 0.5538], ["N", 0.1667, 0.8333, 0.5538], ["N", 0.0, 0.0, 0.5538], ["N", 0.1667, 0.3333, 0.5538], ["N", 0.3333, 0.6667, 0.5538], ["N", 0.3333, 0.1667, 0.5538], ["N", 0.5, 0.5, 0.5538], ["N", 0.6667, 0.8333, 0.5538], ["N", 0.5, 0.0, 0.5538], ["N", 0.6667, 0.3333, 0.5538], ["N", 0.8333, 0.6667, 0.5538], ["N", 0.8333, 0.1667, 0.5538], ["Ga", 0.0, 0.5, 0.5101], ["Ga", 0.1667, 0.8333, 0.5101], ["Ga", 0.0, 0.0, 0.5101], ["Ga", 0.1667, 0.3333, 0.5101], ["Ga", 0.3333, 0.6667, 0.5101], ["Ga", 0.3333, 0.1667, 0.5101], ["Ga", 0.5, 0.5, 0.5101], ["Ga", 0.6667, 0.8333, 0.5101], ["Ga", 0.5, 0.0, 0.5101], ["Ga", 0.6667, 0.3333, 0.5101], ["Ga", 0.8333, 0.6667, 0.5101], ["Ga", 0.8333, 0.1667, 0.5101], ["N", 0.1667, 0.6667, 0.4959], ["N", 0.3333, 1.0, 0.4959], ["N", 0.1667, 0.1667, 0.4959], ["N", 0.3333, 0.5, 0.4959], ["N", 0.5, 0.8333, 0.4959], ["N", 0.5, 0.3333, 0.4959], ["N", 0.6667, 0.6667, 0.4959], ["N", 0.8333, 1.0, 0.4959], ["N", 0.6667, 0.1667, 0.4959], ["N", 0.8333, 0.5, 0.4959], ["N", 0.0, 0.8333, 0.4959], ["N", 1.0, 0.3333, 0.4959], ["Ga", 0.1667, 0.6667, 0.4522], ["Ga", 0.3333, 1.0, 0.4522], ["Ga", 0.1667, 0.1667, 0.4522], ["Ga", 0.3333, 0.5, 0.4522], ["Ga", 0.5, 0.8333, 0.4522], ["Ga", 0.5, 0.3333, 0.4522], ["Ga", 0.6667, 0.6667, 0.4522], ["Ga", 0.8333, 1.0, 0.4522], ["Ga", 0.6667, 0.1667, 0.4522], ["Ga", 0.8333, 0.5, 0.4522], ["Ga", 0.0, 0.8333, 0.4522], ["Ga", 1.0, 0.3333, 0.4522], ["N", 0.0, 0.5, 0.4379], ["N", 0.1667, 0.8333, 0.4379], ["N", 0.0, 0.0, 0.4379], ["N", 0.1667, 0.3333, 0.4379], ["N", 0.3333, 0.6667, 0.4379], ["N", 0.3333, 0.1667, 0.4379], ["N", 0.5, 0.5, 0.4379], ["N", 0.6667, 0.8333, 0.4379], ["N", 0.5, 0.0, 0.4379], ["N", 0.6667, 0.3333, 0.4379], ["N", 0.8333, 0.6667, 0.4379], ["N", 0.8333, 0.1667, 0.4379], ["Ga", 0.0, 0.5, 0.3942], ["Ga", 0.1667, 0.8333, 0.3942], ["Ga", 0.0, 0.0, 0.3942], ["Ga", 0.1667, 0.3333, 0.3942], ["Ga", 0.3333, 0.6667, 0.3942], ["Ga", 0.3333, 0.1667, 0.3942], ["Ga", 0.5, 0.5, 0.3942], ["Ga", 0.6667, 0.8333, 0.3942], ["Ga", 0.5, 0.0, 0.3942], ["Ga", 0.6667, 0.3333, 0.3942], ["Ga", 0.8333, 0.6667, 0.3942], ["Ga", 0.8333, 0.1667, 0.3942], ["N", 0.1667, 0.6667, 0.38], ["N", 0.3333, 1.0, 0.38], ["N", 0.1667, 0.1667, 0.38], ["N", 0.3333, 0.5, 0.38], ["N", 0.5, 0.8333, 0.38], ["N", 0.5, 0.3333, 0.38], ["N", 0.6667, 0.6667, 0.38], ["N", 0.8333, 1.0, 0.38], ["N", 0.6667, 0.1667, 0.38], ["N", 0.8333, 0.5, 0.38], ["N", 0.0, 0.8333, 0.38], ["N", 1.0, 0.3333, 0.38], ["H", 0.3333, 1.0, 0.3572], ["H", 0.1667, 0.1667, 0.3572], ["H", 0.3333, 0.5, 0.3572], ["H", 0.5, 0.8333, 0.3572], ["H", 0.6667, 0.6667, 0.3572], ["H", 0.6667, 0.1667, 0.3572], ["H", 0.8333, 0.5, 0.3572], ["H", 0.0, 0.8333, 0.3572], ["H", 1.0, 0.3333, 0.3572], ["Ga", 0.999, 0.4971, 0.001], ["Ga", 0.1654, 0.8306, 0.9999], ["Ga", 0.9979, 0.995, 0.0], ["Ga", 0.1667, 0.3328, 0.0007], ["Ga", 0.3349, 0.6653, 0.0005], ["Ga", 0.3343, 0.1648, 0.0006], ["Ga", 0.4994, 0.4979, 0.0], ["Ga", 0.6659, 0.831, 0.9999], ["Ga", 0.5005, 0.9967, 0.9989], ["Ga", 0.666, 0.3304, 0.0007], ["Ga", 0.8333, 0.6655, 0.9996], ["Ga", 0.8328, 0.1637, 0.0008], ["N", 0.1666, 0.6647, 0.014], ["N", 0.3321, 0.997, 0.0141], ["N", 0.1655, 0.164, 0.0137], ["N", 0.3331, 0.4983, 0.0146], ["N", 0.5, 0.8305, 0.0147], ["N", 0.5001, 0.3315, 0.0145], ["N", 0.6668, 0.6644, 0.0138], ["N", 0.8336, 0.9977, 0.0144], ["N", 0.6671, 0.1651, 0.0146], ["N", 0.8329, 0.4985, 0.0143], ["N", 0.9998, 0.8309, 0.0143], ["N", 0.9996, 0.3313, 0.0147], ["Ga", 0.167, 0.6668, 0.0578], ["Ga", 0.3334, 0.9995, 0.0576], ["Ga", 0.1664, 0.1662, 0.0577], ["Ga", 0.3335, 0.5001, 0.058], ["Ga", 0.5002, 0.8333, 0.0579], ["Ga", 0.5001, 0.3333, 0.058], ["Ga", 0.6668, 0.6666, 0.0576], ["Ga", 0.8333, 0.9996, 0.0579], ["Ga", 0.6664, 0.1663, 0.0579], ["Ga", 0.8331, 0.5, 0.0579], ["Ga", 0.0001, 0.833, 0.0578], ["Ga", 0.9999, 0.333, 0.0581], ["N", 0.0, 0.5, 0.0722], ["N", 0.1667, 0.8333, 0.0722], ["N", 0.0, 0.0, 0.0722], ["N", 0.1667, 0.3333, 0.0722], ["N", 0.3333, 0.6667, 0.0722], ["N", 0.3333, 0.1667, 0.0722], ["N", 0.5, 0.5, 0.0722], ["N", 0.6667, 0.8333, 0.0722], ["N", 0.5, 0.0, 0.0722], ["N", 0.6667, 0.3333, 0.0722], ["N", 0.8333, 0.6667, 0.0722], ["N", 0.8333, 0.1667, 0.0722], ["Ga", 0.0, 0.5, 0.1159], ["Ga", 0.1667, 0.8333, 0.1159], ["Ga", 0.0, 0.0, 0.1159], ["Ga", 0.1667, 0.3333, 0.1159], ["Ga", 0.3333, 0.6667, 0.1159], ["Ga", 0.3333, 0.1667, 0.1159], ["Ga", 0.5, 0.5, 0.1159], ["Ga", 0.6667, 0.8333, 0.1159], ["Ga", 0.5, 0.0, 0.1159], ["Ga", 0.6667, 0.3333, 0.1159], ["Ga", 0.8333, 0.6667, 0.1159], ["Ga", 0.8333, 0.1667, 0.1159], ["N", 0.1667, 0.6667, 0.1302], ["N", 0.3333, 1.0, 0.1302], ["N", 0.1667, 0.1667, 0.1302], ["N", 0.3333, 0.5, 0.1302], ["N", 0.5, 0.8333, 0.1302], ["N", 0.5, 0.3333, 0.1302], ["N", 0.6667, 0.6667, 0.1302], ["N", 0.8333, 1.0, 0.1302], ["N", 0.6667, 0.1667, 0.1302], ["N", 0.8333, 0.5, 0.1302], ["N", 0.0, 0.8333, 0.1302], ["N", 1.0, 0.3333, 0.1302], ["Ga", 0.1667, 0.6667, 0.1738], ["Ga", 0.3333, 1.0, 0.1738], ["Ga", 0.1667, 0.1667, 0.1738], ["Ga", 0.3333, 0.5, 0.1738], ["Ga", 0.5, 0.8333, 0.1738], ["Ga", 0.5, 0.3333, 0.1738], ["Ga", 0.6667, 0.6667, 0.1738], ["Ga", 0.8333, 1.0, 0.1738], ["Ga", 0.6667, 0.1667, 0.1738], ["Ga", 0.8333, 0.5, 0.1738], ["Ga", 0.0, 0.8333, 0.1738], ["Ga", 1.0, 0.3333, 0.1738], ["N", 0.0, 0.5, 0.1881], ["N", 0.1667, 0.8333, 0.1881], ["N", 0.0, 0.0, 0.1881], ["N", 0.1667, 0.3333, 0.1881], ["N", 0.3333, 0.6667, 0.1881], ["N", 0.3333, 0.1667, 0.1881], ["N", 0.5, 0.5, 0.1881], ["N", 0.6667, 0.8333, 0.1881], ["N", 0.5, 0.0, 0.1881], ["N", 0.6667, 0.3333, 0.1881], ["N", 0.8333, 0.6667, 0.1881], ["N", 0.8333, 0.1667, 0.1881], ["Ga", 0.0, 0.5, 0.2318], ["Ga", 0.1667, 0.8333, 0.2318], ["Ga", 0.0, 0.0, 0.2318], ["Ga", 0.1667, 0.3333, 0.2318], ["Ga", 0.3333, 0.6667, 0.2318], ["Ga", 0.3333, 0.1667, 0.2318], ["Ga", 0.5, 0.5, 0.2318], ["Ga", 0.6667, 0.8333, 0.2318], ["Ga", 0.5, 0.0, 0.2318], ["Ga", 0.6667, 0.3333, 0.2318], ["Ga", 0.8333, 0.6667, 0.2318], ["Ga", 0.8333, 0.1667, 0.2318], ["N", 0.1667, 0.6667, 0.2461], ["N", 0.3333, 1.0, 0.2461], ["N", 0.1667, 0.1667, 0.2461], ["N", 0.3333, 0.5, 0.2461], ["N", 0.5, 0.8333, 0.2461], ["N", 0.5, 0.3333, 0.2461], ["N", 0.6667, 0.6667, 0.2461], ["N", 0.8333, 1.0, 0.2461], ["N", 0.6667, 0.1667, 0.2461], ["N", 0.8333, 0.5, 0.2461], ["N", 0.0, 0.8333, 0.2461], ["N", 1.0, 0.3333, 0.2461], ["H", 0.3333, 1.0, 0.2688], ["H", 0.1667, 0.1667, 0.2688], ["H", 0.3333, 0.5, 0.2688], ["H", 0.5, 0.8333, 0.2688], ["H", 0.6667, 0.6667, 0.2688], ["H", 0.6667, 0.1667, 0.2688], ["H", 0.8333, 0.5, 0.2688], ["H", 0.0, 0.8333, 0.2688], ["H", 1.0, 0.3333, 0.2688], ["O", 0.6822, 0.4318, 0.7259], ["N", 0.8583, 0.0892, 0.7185], ["Tm", 0.9311, 0.9039, 0.7953], ["Sc", 0.3085, 0.4498, 0.7507], ["O", 0.6939, 0.1731, 0.8433], ["Sc", 0.3785, 0.8255, 0.8658], ["O", 0.8505, 0.6638, 0.9586], ["O", 0.9993, 0.6425, 0.9101], ["Sc", 0.6642, 0.1531, 0.9357], ["O", 0.8678, 0.7083, 0.7738], ["O", 0.5005, 0.1757, 0.9074], ["N", 0.6821, 0.0093, 0.908], ["Sc", 0.9911, 0.9648, 0.8695], ["O", 0.9876, 0.1633, 0.9072], ["Sc", 0.2741, 0.1208, 0.7565], ["O", 0.4719, 0.4858, 0.7239], ["Sc", 0.0448, 0.2089, 0.8205], ["O", 0.4898, 0.6638, 0.907], ["Sc", 0.3443, 0.5038, 0.9321], ["O", 0.1856, 0.668, 0.8527], ["Sc", 0.727, 0.9435, 0.7493], ["O", 0.1207, 0.3901, 0.7843], ["N", 0.0165, 0.3466, 0.8471], ["O", 0.5577, 0.8893, 0.7239], ["O", 0.1762, 0.8065, 0.6677], ["N", 0.5052, 0.9948, 0.9578], ["O", 0.3359, 0.8181, 0.9099], ["Sc", 0.0656, 0.8144, 0.743], ["O", 0.6753, 0.8388, 0.6676], ["O", 0.6702, 0.8395, 0.9591], ["N", 0.1554, 0.9926, 0.9035], ["N", 0.8991, 0.0925, 0.7879], ["Tm", 0.1833, 0.6407, 0.6956], ["Tm", 0.1536, 0.8159, 0.8205], ["Tm", 0.4032, 0.8307, 0.7577], ["Sc", 0.1832, 0.5341, 0.8186], ["Sc", 0.0019, 0.3309, 0.9343], ["O", 0.4324, 0.2076, 0.7871], ["O", 0.334, 0.6601, 0.9588], ["O", 0.0582, 0.4018, 0.7219], ["Sc", 0.1611, 0.1648, 0.6921], ["O", 0.8378, 0.164, 0.9591], ["Tm", 0.3342, 0.9914, 0.9325], ["O", 0.3253, 0.6276, 0.7313], ["O", 0.8736, 0.039, 0.8472], ["O", 0.1014, 0.9646, 0.714], ["Sc", 0.2079, 0.3649, 0.8738], ["Sc", 0.0207, 0.5132, 0.8762], ["O", 0.4813, 0.4796, 0.9594], ["Sc", 0.1718, 0.656, 0.9336], ["Tm", 0.8361, 0.5118, 0.6886], ["Sc", 0.4894, 0.1015, 0.8189], ["O", 0.0018, 0.4852, 0.6679], ["N", 0.9739, 0.8285, 0.8369], ["Sc", 0.8268, 0.148, 0.8768], ["Sc", 0.8232, 0.9827, 0.9333], ["O", 0.3321, 0.6963, 0.7962], ["N", 0.6262, 0.5751, 0.8408], ["Sc", 0.8311, 0.5014, 0.9361], ["Tm", 0.6603, 0.5836, 0.7533], ["O", 0.8493, 0.8387, 0.9032], ["Sc", 0.6985, 0.9925, 0.8146], ["Tm", 0.5076, 0.6671, 0.8177], ["O", 0.8323, 0.3253, 0.9058], ["Tm", 0.5028, 0.6641, 0.6967], ["Tm", 0.1623, 0.1613, 0.9329], ["Sc", 0.9957, 0.222, 0.7509], ["N", 0.3352, 0.9686, 0.8469], ["O", 0.0168, 0.5746, 0.8031], ["O", 0.6515, 0.3497, 0.6677], ["Tm", 0.6598, 0.3267, 0.8748], ["N", 0.144, 0.9367, 0.7803], ["O", 0.4346, 0.1619, 0.7256], ["O", 0.3511, 0.6707, 0.6677], ["N", 0.1569, 0.4853, 0.9071], ["Tm", 0.0185, 0.5037, 0.7574], ["O", 0.9919, 0.6217, 0.7234], ["Sc", 0.5024, 0.3905, 0.8142], ["O", 0.8449, 0.4728, 0.8517], ["O", 0.1599, 0.8222, 0.9578], ["Tm", 0.3211, 0.9891, 0.6918], ["O", 0.6684, 0.333, 0.9587], ["O", 0.3296, 0.1757, 0.6696], ["O", 0.1743, 0.3387, 0.6688], ["O", 0.682, 0.8215, 0.7903], ["O", 0.3169, 0.4821, 0.8388], ["O", 0.9927, 0.9822, 0.9581], ["O", 0.8084, 0.1971, 0.6621], ["O", 0.7189, 0.7679, 0.7273], ["Tm", 0.671, 0.0154, 0.6858], ["Tm", 0.8496, 0.3429, 0.8142], ["Sc", 0.9837, 0.284, 0.6845], ["Sc", 0.3109, 0.1269, 0.8716], ["N", 0.993, 0.0557, 0.6663], ["O", 0.6859, 0.4125, 0.7957], ["O", 0.4922, 0.0098, 0.6665], ["O", 0.5472, 0.847, 0.8435], ["O", 0.4702, 0.5067, 0.7825], ["Sc", 0.9969, 0.8203, 0.9299], ["Sc", 0.4949, 0.3377, 0.9335], ["Sc", 0.5052, 0.3536, 0.6947], ["O", 0.5106, 0.5073, 0.6677], ["O", 0.8404, 0.3186, 0.7656], ["O", 0.2548, 0.8357, 0.7288], ["O", 0.161, 0.3332, 0.9591], ["N", 0.3335, 0.332, 0.9056], ["N", 0.5762, 0.0365, 0.7839], ["Sc", 0.5139, 0.8329, 0.9329], ["O", 0.8462, 0.687, 0.668], ["N", 0.1924, 0.2382, 0.7401], ["Tm", 0.6551, 0.6513, 0.8875], ["O", 0.6709, 0.48, 0.9073], ["Tm", 0.6166, 0.2478, 0.7579], ["Tm", 0.8231, 0.6103, 0.8214], ["Tm", 0.8774, 0.8721, 0.6914], ["O", 0.3347, 0.1654, 0.9588], ["O", 0.484, 0.2564, 0.8468], ["O", 0.1629, 0.1666, 0.8512], ["O", 0.9969, 0.4906, 0.959]]}, "definitions": "The barrier for holes is the channel's valence edge less the insulator's, and that for electrons is the insulator's conduction edge less the channel's. By our own rule, the glass's valence edge passes over one filled level for every 20 anions, which in oxides usually puts it 0.2 to 0.7 eV under the highest, and with nitrogen can put it further. Its conduction edge passes over up to as many empty levels that are spread over fewer than ten atoms.", "run_times": ["r²SCAN and HSE06 on the channel's crystal in our DFT code (4 atoms): 11 s on 16 vCPUs (Intel Xeon).", "melt, quench and vibrations of the glass with PET-MAD, 6 runs (106 atoms): 1,634 to 2,168 s each on 4 vCPUs (AMD EPYC).", "r²SCAN relaxation of the glass in our DFT code, 6 runs (106 atoms): 230 to 506 s each on 16 vCPUs (Intel Xeon).", "levels of the glass in our DFT code, once with HSE06 and twice with dielectric-dependent PBE0, 6 runs (106 atoms): 268 to 772 s each on 16 vCPUs (AMD EPYC, Intel Xeon).", "melt and quench of the insulator on the channel with PET-MAD, 10 runs (287 atoms): 569 to 1,670 s each on 16 vCPUs (AMD EPYC, Intel Xeon).", "r²SCAN relaxation of the stack in our DFT code, 10 runs (377 atoms): 504 to 1,562 s each on 16 vCPUs (Intel Xeon)."]}